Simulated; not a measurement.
{"formula": "HfIrZnAl", "space_group": "F-43m", "property": "effective masses", "method": {"name": "r²SCAN without spin–orbit coupling or phonons, as the bare bands' conductivity masses, averaged over each edge's carriers at 300 K", "program": "The DFT code and BoltzTraP2 26.3.1"}, "notes": ["The distance to the next band is the least at one k-point, among the states within 0.1 eV of the edge.", "Spin–orbit coupling on its heavy atoms can change the masses markedly.", "Spin–orbit coupling splits a degenerate valence top, and in our tests on nine cubic crystals made the holes' density-of-states mass 1.8 times lighter.", "The remaining notes are on the crystal's structure and ground state.", "In an intermetallic compound, boride, carbide or silicide of a transition metal, the gap in r²SCAN can be too wide as well as too narrow."], "caution": "Some of these results are doubtful; see the notes after them.", "structure": {"cell": {"a": 6.303}, "sites": [["Hf", "4a", 0, 0, 0], ["Ir", "4c", 0.25, 0.25, 0.25], ["Zn", "4d", 0.75, 0.75, 0.75], ["Al", "4b", 0.5, 0.5, 0.5]], "relaxed_in": "r²SCAN", "starting_structure": "a calculated one from the Alexandria database"}, "values": {"electron_mass_mₑ": 0.87, "electron_density_of_states_mass_mₑ": 2.1, "effective_density_of_conduction_states_at_300_K_per_cm3": 7.4e+19, "conduction_bottom_at": "X", "distance_to_the_next_conduction_band_eV": 1.37, "hole_mass_mₑ": 0.61, "hole_density_of_states_mass_mₑ": 3.7, "effective_density_of_valence_states_at_300_K_per_cm3": 1.8e+20, "valence_top_at": "L", "distance_to_the_next_valence_band_eV": 0.0}, "ground_state": {"method": "r²SCAN", "program": "dft", "energy_above_hull_meV_per_atom": 76, "magnetic_order": "none"}, "notes_on_the_results": {"notes": ["Two bands meet at the valence top, to within 5 meV.", "The gap of these bands, 0.12 eV, is well under HSE06's with spin–orbit coupling, 0.43, so their edges may be other states than the real ones, or have other shapes."], "on_the_method": {"known_error": "These bands' gap is far from HSE06's, which our tests don't cover, and a light band's mass can then be off by a factor of two or more."}}, "run_times": {"this_property": ["r²SCAN single point with band energies, 6 runs (4 atoms, 7×7×7 k-mesh): from 5 s (bands at 35 k-points) to 13 s (bands at 320 k-points) on 4 vCPUs (AMD EPYC), summing to 65 s.", "BoltzTraP2, band interpolation and Boltzmann transport (4 atoms, 3 bands, 663 irreducible k-points): 36 s on 4 vCPUs (AMD EPYC).", "Together these used 6.7 vCPU-minutes."]}}